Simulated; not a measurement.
{"formula": "Sc2O3", "space_group": "C2/m", "property": "point defect", "of": {"defect": "interstitial Sc"}, "method": {"name": "r²SCAN supercell at one k-point, searched from several starting structures in PBEsol, relaxed in VASP, given its energies by single points in our DFT code, corrected for its size, and set against HSE06's band edges", "program": "VASP 6.6.1 for the supercells' structures, with our DFT code for their energies, our DFT code for the band edges and the permittivity, and pydefect 0.10.1 for the correction", "known_error": "This sort of defect wasn't checked systematically, but donors' levels deeper than 0.1 eV were 0.4 eV from measured ones on average, and anion vacancies' 0.6 eV; formation energies were 0.5 eV off for Schottky and Frenkel pairs, nearly all in halides, and a like calculation of neutral oxygen vacancies was 0.8 eV off. All those tests but the oxygen vacancies' had VASP's energies for the supercells, and not our DFT code's. The cells weren't relaxed again in our DFT code, which would usually change the energies only slightly. A capture's relaxation and emission peak are more sensitive to that."}, "notes": ["Charges from +3 to −1 were calculated, in a supercell of 75 atoms whose images lie 9.5 Å apart. There, at one mean-value k-point, away from Γ, VASP relaxed 17 defect structures with PBEsol, and then, with r²SCAN, the best at each charge that the defect held. A relaxation stops, often at its first step in the second functional, once it is predicted to gain under 4 meV more in the first or 8 meV in the second, and that gain is counted. One that runs out of steps may have up to 50 meV left. The size correction (after Kumagai and Oba) uses a static permittivity of 22 to 26 by axis.", "Where Sc has a partly filled d or f shell, its levels are less sure, since r²SCAN misplaces such a shell.", "The remaining notes are on the crystal's structure and ground state.", "The gap in r²SCAN is typically 20 to 30% too narrow, by our tests."], "caution": "Some of these results are doubtful; see the notes after them.", "structure": {"cell": {"a": 13.244, "b": 3.192, "c": 7.995, "beta": 100.61}, "sites": [["Sc", "4i", 0.1358, 0, 0.4867], ["Sc", "4i", 0.1917, 0, 0.1365], ["Sc", "4i", 0.4689, 0, 0.184], ["O", "2a", 0, 0, 0], ["O", "4i", 0.033, 0, 0.6586], ["O", "4i", 0.2907, 0, 0.3785], ["O", "4i", 0.3263, 0, 0.0349], ["O", "4i", 0.3741, 0, 0.7206]], "relaxed_in": "r²SCAN", "starting_structure": "a calculated one from the Open Quantum Materials Database"}, "values": {"host_band_gap_eV": 5.23, "stable_charges": [3, 2, 1, 0], "transition_levels": [{"charges": "+3/+2", "above_valence_band_eV": 3.82, "below_conduction_band_eV": 1.41}, {"charges": "+2/+1", "above_valence_band_eV": 4.22, "below_conduction_band_eV": 1.01}, {"charges": "+1/0", "above_valence_band_eV": 5.2, "below_conduction_band_eV": 0.03, "kind": "probably a shallow donor"}], "formation_energy_with_fermi_level_at_valence_band_top_eV": {"+3": -9.2, "+2": -5.38, "+1": -1.17, "0": 4.03}, "formation_energy_with_fermi_level_in_mid_gap_eV": -1.36, "growth_for_these_energies": {"favours_the_defect": "most", "chemical_potentials_from_elements_at_0_K_eV": {"Sc": -0.08}, "in_equilibrium_with": ["solid Sc₂O from OQMD"]}, "opposite_growth": {"chemical_potentials_from_elements_at_0_K_eV": {"Sc": -7.83}, "in_equilibrium_with": ["O₂ gas at 1000 K and 1 bar"], "adds_to_formation_energy_eV": 7.75}, "unpaired_electrons": {"+3": 0, "+2": 1, "+1": 2, "0": 3}, "capture_of_a_carrier": {"charge_before": 2, "captures": "hole", "zero_phonon_line_eV": 3.82, "relaxation_energy_eV": null, "mean_phonon_energy_meV": null, "huang_rhys_factor": null, "classical_barrier_to_nonradiative_capture_eV": null, "emission_peak_if_radiative_eV": null, "emission_width_at_300_K_eV": null}}, "ground_state": {"method": "r²SCAN", "program": "our DFT code", "energy_above_hull_meV_per_atom": 66, "magnetic_order": "none"}, "notes_on_the_results": {"notes": ["Aligned by the mean electrostatic potential, HSE06's valence-band top lies 0.66 eV below r²SCAN's, and its conduction-band bottom 0.50 eV above r²SCAN's, whose gap is 4.06 eV with the supercell's settings. Unless it is said below, a deep level stays put while those edges move, so its depth changes by that edge's shift.", "The formation energies and levels are from single points in our DFT code with r²SCAN, at the same k-point, on the structures that VASP relaxed: the perfect cell's and the defect's at charges of +3, +2, +1, 0 and −1. The elements' energies are our DFT code's too, as the chemical potentials are. The structures, the spins, the orbitals that decide which states count and the relaxation that follows a capture are VASP's. So are r²SCAN's own gap and band edges above, and the energy by which the perfect crystal traps a carrier, which therefore compares only roughly with the energies here.", "At a charge of 0 the electron has a wide orbital made of the band's own states, so that electron's energy is counted from the conduction-band bottom, and moves with it from r²SCAN to HSE06.", "At a charge of +3, it has 7 O at 2.00 to 2.40 Å. At a charge of +2, with one unpaired electron and 86% of the atoms' spin on three Sc, it has 7 O at 2.10 to 2.33 Å and 2 Sc at 2.52 Å. At a charge of +1, with two unpaired electrons and 62% of the atoms' spin on three Sc, it has 7 O at 2.12 to 2.38 Å and 2 Sc at 2.51 Å. At a charge of 0, with three unpaired electrons and 53% of the atoms' spin on three Sc, it has 7 O at 2.13 to 2.40 Å and 2 Sc at 2.52 Å.", "From its element at 0 K, whatever else that would form, it costs 0.08 eV less.", "At a charge of +2 the defect can capture a hole from the valence-band top, which frees 3.82 eV. The energy that the atoms then give to phonons is too sensitive to the small forces that were left on the initial structure, so it isn't given, and nor is what follows from it. Any error in HSE06's gap passes into these energies. The hole is taken from its band's edge, though by this method it first traps itself in this crystal, by 0.45 eV, which would lower the zero-phonon line by as much.", "With the Fermi level at the valence-band top, the formation energy is 9.31 eV at a charge of −1. By these runs that charge is never stable, and in a larger cell the defect may not keep it.", "O₂ is taken as no richer than at 1000 K and 1 bar, and all else is at 0 K. With the Fermi level less than 3.07 eV above the valence-band top its energy is below zero, so it would form until it had pushed the Fermi level back.", "The level (+1/0) is probably shallow, since nearly all of its depth is the correction for the cell's size. Each charge's spin was chosen at a k-point that splits degenerate levels, and in PBEsol unless another came close there, so a higher one may be the true one. Only its likeliest places were calculated, so a lower one may have been missed. Only the nearest neighbours are listed, so longer bonds may be left out. HSE06 often makes so wide a gap too narrow, by a few tenths of an eV or, in the widest, by over 2 eV, so levels may lie further from one edge or both than is given, and one just inside the true gap may be missed. The edges' error also passes into the formation energies of charged states, and of those with a shallow or localised carrier.", "The remaining notes are on the crystal's structure and ground state.", "The crystal lies 66 meV per atom above another structure of this formula, a measured one (COD 4501808) in space group Ia-3."]}, "run_times": {"this_property": ["Our DFT code, r²SCAN single point, 7 runs: from 5 s (15 atoms, 60 k-points) to 71 s (76 atoms, 1 k-point, spin-polarised, charged cell) on 4 vCPUs (Intel Xeon), summing to 5.2 min.", "Our DFT code, HSE06 single point with band energies (15 atoms, 36 k-points, bands at 4 k-points): 59 s on 16 vCPUs (AMD EPYC).", "Our DFT code, r²SCAN single point with band energies (15 atoms, 144 k-points, bands at 4 k-points): 13 s on 4 vCPUs (Intel Xeon 6975P-C).", "Our DFT code, r²SCAN DFPT Γ-point phonons, permittivity and Born charges with their ground state (15 atoms, 60 k-points, further k-points of its own for the field's response): 23 s on 16 vCPUs (AMD EPYC).", "pydefect, finite-size charge corrections, 21 runs: 2 to 4 s each on 4 vCPUs, summing to 49 s.", "Its runs, timed or not, include those on the perfect crystal, and any on an element, but not those behind its hull of competing phases."]}}